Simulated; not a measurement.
{"formula": "PrYb3S6", "space_group": "P2_1/m", "property": "a calculation that gave no result", "of": {"calculation": "small strains"}, "method": {"name": "small strains, for the crystal as relaxed in r²SCAN+rVV10", "program": "Our DFT code for the ground state"}, "notes": ["The remaining notes are on the crystal's structure and ground state.", "Pr is calculated as trivalent, with its 4f electrons held in the core, so their moment and levels are left out. Its PAW file is pslibrary's, regenerated with an added f projector that was set by agreement with VASP.", "r²SCAN binds trivalent Yb too weakly, by about 0.6 eV for each Yb atom beyond its usual error, and divalent YbCl₂ by 0.4, in our tests against measurement. It also puts Yb's filled 4f levels too high, which narrows the gap of a compound of divalent Yb or closes it.", "r²SCAN+rVV10 can give a metal moments that are too large, or that the real one lacks, and can choose the wrong order."], "caution": "The crystal's structure or ground state is in some doubt; see the notes after the results.", "structure": {"cell": {"a": 11.224, "b": 3.963, "c": 10.846, "beta": 108.56}, "sites": [["Pr", "2e", 0.1992, 0.25, 0.0534], ["Yb", "2e", 0.0009, 0.25, 0.6845], ["Yb", "2e", 0.334, 0.25, 0.4472], ["Yb", "2e", 0.5861, 0.25, 0.1618], ["S", "2e", 0.1081, 0.25, 0.4757], ["S", "2e", 0.2528, 0.25, 0.8016], ["S", "2e", 0.5531, 0.25, 0.3922], ["S", "2e", 0.5937, 0.25, 0.9175], ["S", "2e", 0.7693, 0.25, 0.7303], ["S", "2e", 0.9612, 0.25, 0.1177]], "relaxed_in": "r²SCAN+rVV10", "starting_structure": "a calculated one from the Materials Project"}, "ground_state": {"method": "r²SCAN+rVV10", "program": "our DFT code", "energy_above_hull_meV_per_atom": 52, "magnetic_order_without_the_4f_moments_of_Pr": "antiferromagnetic"}, "notes_on_the_results": {"notes": ["A strained cell's electrons did not reach self-consistency.", "The remaining notes are on the crystal's structure and ground state.", "The crystal's relaxation moved far from the starting structure.", "With an open 4f shell on Yb, the crystal may really have a gap: in our tests r²SCAN left none in NaYbS₂, to which HSE06 gave 2.2 eV."]}, "run_times": {"this_calculation": ["Our DFT code, r²SCAN+rVV10 relaxation in a fixed cell for the elastic constants, with its SCF unconverged, 4 runs (40 atoms, 96 k-points, spin-polarised): 22 to 44 min each on 16 vCPUs (AMD EPYC), summing to 2.1 h."]}}